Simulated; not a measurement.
{"material": "amorphous SiO₂/largely crystalline HfO₂ with an oxide layer of Ge, at 10.9×10¹⁴ cations/cm²", "family": "thinner and thicker dipole layers between amorphous silica and largely crystalline hafnia", "design": {"dopant": "Ge", "codopant": null, "share": 50, "cations": 12}, "added_cations_1e14_per_cm2": {"Ge": 10.88}, "method": "Learned potentials made this structure. NEP89 quenched the two films, and PET-MAD relaxed them, and then, with every mass set to 25 u, melted the middle of the stack at 5000 K, held it at 3200 K for 4.5 ps, cooled it to 1400 K in 9 ps and then to 100 K, and relaxed it. r²SCAN at 500 eV (PAW, Γ point, dipole correction) then relaxed it for up to 12 steps, towards 0.12 eV/Å. Atoms tagged 0 stayed where the potentials put them, and those tagged 2 moved as one body. The undoped stacks' and crystalline oxides' values were calculated beforehand in the DFT code, with the same PAW files. A threshold shift is the vacuum step of a blank, which is the same stack with a layer of HfO₂, less this stack's. The blank's layer has as many cations as this one. What HSE06 adds to the blank is taken from a blank with eight. No cell was tested for whether bonds still join the silica to the hafnia.", "check_against_measurements": "At this dose the method failed its check. With La, Al and Y, mean shifts from the blank were 0.37 V off, where predicting no shift gives 0.29, though the three came out in the measured order. From the stack with no layer, which wasn't the check's zero, they were 0.20 V off. The measured values were interpolated or scaled from other doses, and the other elements and quantities are unchecked at this one. No measured shift was compared for Ge.", "limits": "There is no silicon channel, gate metal or fixed charge, and the layer was put at the interface by hand. The potentials have no explicit long-range electrostatics. PET-MAD's energies favour large dipoles more than r²SCAN's do, so it probably exaggerates differences between layers. The slab's free faces can set its gap. The melt's height is fixed by an assumed volume for each oxide, which the added thickness mostly repeats.", "note": "This is one small glass. Its step scatters from glass to glass by 0.6 to 1.2 V, depending on the layer, so only the mean of many is a prediction. A state's shares are as the DFT code divides it among the atoms, and another division would give other shares.", "zero_of_the_shifts": "The blank only adds HfO₂ to HfO₂, which should shift nothing, yet its vacuum step lies 0.41 ± 0.05 V from that of the stack with no layer, for an unknown cause. So the zero of these shifts is unsure by about that much, and those from the blank were mostly more negative than the measured ones. This layer's mean shift is negative from the blank and positive from the stack with no layer, so the calculation doesn't show which way it moves a threshold.", "threshold_shift_of_all_cells_V": {"mean": -0.323, "standard_error": 0.074, "cells": 127, "mean_from_the_stack_with_no_layer": 0.088}, "r2SCAN": {"vacuum_step_hafnia_less_silica_eV": 1.333, "slab_gap_eV": 2.495, "highest_filled_state_shares": {"O": 0.93, "Si": 0.0, "Hf": 0.07, "Ge": 0.0}, "lowest_empty_state_shares": {"O": 0.64, "Si": 0.13, "Hf": 0.01, "Ge": 0.22}, "threshold_shift_V": -3.211, "largest_force_left_eV_per_angstrom": 0.093, "dopants": {"Ge": {"effective_coordination_number": 4.07, "oxygen_bond_angstrom": 1.763, "share_of_its_oxygens_on_Si": 0.27, "share_of_its_oxygens_on_Hf": 0.46}}, "Si_O_Si_bridges": 42, "oxygens_on_one_Si": 11, "O_O_bonds": 0}, "structure_from_the_learned_potentials": {"cell_angstrom": [10.5, 10.5, 31.0], "elements": "O O O O O O Si O O O O Si O Si O O O O O O Si Si O O O Si O O Si Si O O Si O O O Si Si O O O Si O Si O Si O O O O O Si Si Si O O Si Si O Si O Si O Si O O O Si O O O Si O O O Hf O O O Hf Hf Hf O O O Hf Hf O O O O O O O O O O O Hf O O Hf O Hf O Hf O O Hf Hf O O Hf O O Hf Hf Hf O O O O O Hf Hf Hf O O O O O O Hf O O O Hf Hf O O Hf Hf O O O Ge O O O O O O Ge O O O O O O O O Ge Ge Ge O O O O Ge O Ge O Ge O Ge Ge Ge O Ge O", "tags": "100011010110110101000100011010111101001101001011100110001101101100100010121122221211212212122221111112212112212121122112222121111212211211122212111111111111111111111111111111111111", "positions_angstrom": [[10.421, 2.782, 14.441], [0.661, 9.747, 8.459], [6.392, 0.08, 6.194], [7.056, 6.276, 8.084], [7.689, 1.838, 12.234], [6.478, 4.482, 9.844], [3.548, 4.322, 8.706], [1.265, 9.355, 11.078], [1.014, 5.761, 5.836], [2.466, 8.098, 9.474], [4.585, 5.068, 17.598], [2.032, 4.522, 6.135], [3.101, 6.566, 14.397], [7.057, 8.338, 9.842], [0.21, 8.219, 6.341], [9.705, 0.403, 11.409], [8.786, 9.761, 7.184], [3.988, 5.295, 9.988], [6.623, 9.384, 8.608], [3.448, 2.837, 9.353], [7.683, 5.137, 9.015], [3.476, 7.669, 13.297], [4.848, 4.446, 7.736], [6.923, 8.059, 6.258], [3.56, 4.6, 5.483], [9.732, 6.786, 9.613], [5.829, 5.286, 12.174], [0.083, 6.417, 8.247], [1.898, 9.623, 9.442], [8.781, 2.547, 8.208], [4.983, 7.927, 12.752], [1.153, 4.858, 13.509], [1.747, 7.665, 10.87], [2.683, 7.113, 11.978], [0.452, 0.403, 6.081], [10.231, 2.967, 11.893], [10.4, 6.648, 6.637], [6.131, 1.59, 6.761], [0.372, 6.898, 10.75], [7.112, 8.676, 13.911], [1.228, 3.154, 5.686], [0.76, 3.315, 13.156], [7.602, 1.926, 7.321], [0.953, 1.858, 6.647], [8.669, 8.027, 9.535], [5.069, 4.354, 6.13], [8.787, 5.589, 10.097], [5.69, 0.07, 12.802], [6.03, 7.076, 10.158], [2.431, 1.623, 7.256], [10.278, 2.245, 7.701], [9.065, 1.913, 11.367], [6.508, 1.398, 13.294], [3.51, 1.493, 8.449], [5.62, 2.829, 5.809], [5.017, 1.381, 7.915], [6.164, 9.047, 12.658], [5.517, 5.572, 10.594], [8.871, 6.285, 6.151], [1.656, 5.826, 14.759], [8.714, 2.163, 9.795], [7.275, 6.494, 6.492], [5.27, 2.47, 13.248], [0.08, 9.92, 12.305], [2.263, 4.556, 7.747], [8.531, 4.134, 8.076], [7.003, 9.07, 11.273], [10.399, 9.663, 7.013], [6.222, 5.468, 5.737], [3.064, 0.186, 9.258], [2.986, 9.144, 13.64], [7.186, 9.444, 7.073], [6.044, 9.706, 20.355], [4.019, 10.33, 25.505], [7.026, 0.553, 17.733], [9.301, 7.972, 21.357], [9.255, 2.684, 23.503], [7.515, 7.89, 25.459], [7.521, 10.333, 25.507], [5.766, 3.931, 25.087], [6.081, 3.128, 21.303], [7.518, 1.273, 23.982], [9.175, 10.133, 16.065], [7.481, 1.345, 21.856], [4.017, 2.637, 25.454], [2.373, 5.372, 18.159], [4.021, 6.517, 23.981], [9.268, 0.153, 23.693], [3.988, 9.384, 21.937], [4.016, 5.08, 25.513], [0.684, 9.093, 21.347], [2.261, 2.677, 23.502], [0.521, 5.077, 25.517], [9.263, 7.931, 23.502], [5.77, 0.154, 23.69], [2.242, 1.043, 20.107], [3.868, 3.871, 14.991], [6.011, 2.643, 16.7], [0.342, 0.204, 20.195], [5.423, 4.638, 20.217], [7.616, 4.114, 22.046], [5.771, 9.182, 25.079], [5.764, 2.681, 23.499], [4.368, 8.364, 18.022], [7.516, 5.082, 25.517], [9.076, 2.916, 21.379], [7.389, 5.659, 18.013], [0.511, 2.635, 25.458], [9.265, 3.932, 25.092], [7.538, 0.7, 19.881], [5.77, 5.402, 23.697], [4.053, 1.874, 21.752], [7.518, 6.52, 23.987], [5.486, 1.617, 19.63], [2.584, 3.962, 19.739], [2.272, 9.179, 25.08], [0.522, 6.514, 23.985], [9.314, 6.117, 17.656], [0.55, 7.043, 14.633], [2.277, 7.926, 23.495], [7.511, 2.639, 25.46], [4.025, 7.888, 25.453], [9.27, 5.405, 23.705], [2.407, 7.938, 21.352], [4.018, 1.268, 23.98], [2.182, 2.737, 21.207], [5.457, 7.192, 19.325], [7.442, 7.26, 21.782], [0.45, 1.599, 21.856], [0.527, 7.885, 25.451], [4.038, 6.757, 21.854], [2.27, 5.399, 23.695], [9.269, 9.184, 25.085], [2.247, 2.648, 12.88], [8.854, 9.603, 20.312], [0.519, 10.326, 25.51], [5.596, 8.015, 21.391], [4.094, 0.164, 20.376], [0.282, 4.065, 21.143], [2.266, 0.151, 23.691], [0.517, 1.267, 23.984], [2.267, 3.931, 25.087], [10.245, 7.824, 17.471], [5.771, 7.93, 23.495], [8.77, 2.434, 16.547], [5.89, 5.529, 18.841], [0.527, 10.354, 18.299], [8.51, 7.446, 15.589], [1.486, 9.512, 15.939], [0.872, 0.267, 13.403], [7.138, 1.014, 14.738], [8.507, 6.245, 13.013], [6.767, 7.651, 15.313], [7.702, 3.804, 14.103], [9.828, 8.643, 12.89], [4.367, 10.415, 18.085], [9.426, 6.557, 19.891], [3.247, 1.078, 14.904], [1.903, 6.515, 19.876], [3.236, 8.851, 19.698], [6.184, 6.083, 14.775], [0.412, 5.62, 20.325], [7.053, 5.31, 13.461], [7.99, 0.911, 16.275], [3.683, 2.42, 17.541], [9.426, 1.529, 19.811], [1.794, 5.139, 16.203], [2.984, 7.175, 17.528], [9.062, 3.557, 15.26], [7.546, 2.855, 19.919], [2.109, 10.308, 14.569], [0.496, 6.663, 21.894], [3.652, 2.487, 13.928], [5.774, 8.283, 16.531], [5.226, 1.442, 17.845], [0.045, 9.444, 16.958], [4.535, 3.605, 16.579], [9.461, 5.05, 15.98], [9.439, 7.325, 14.05], [0.328, 5.043, 18.52]]}, "structure_after_r2SCAN": {"cell_angstrom": [10.5, 10.5, 31.0], "elements": "O O O O O O Si O O O O Si O Si O O O O O O Si Si O O O Si O O Si Si O O Si O O O Si Si O O O Si O Si O Si O O O O O Si Si Si O O Si Si O Si O Si O Si O O O Si O O O Si O O O Hf O O O Hf Hf Hf O O O Hf Hf O O O O O O O O O O O Hf O O Hf O Hf O Hf O O Hf Hf O O Hf O O Hf Hf Hf O O O O O Hf Hf Hf O O O O O O Hf O O O Hf Hf O O Hf Hf O O O Ge O O O O O O Ge O O O O O O O O Ge Ge Ge O O O O Ge O Ge O Ge O Ge Ge Ge O Ge O", "tags": "100011010110110101000100011010111101001101001011100110001101101100100010121122221211212212122221111112212112212121122112222121111212211211122212111111111111111111111111111111111111", "positions_angstrom": [[10.398, 3.121, 14.354], [0.661, 9.747, 8.459], [6.392, 0.08, 6.194], [7.056, 6.276, 8.084], [7.717, 2.033, 12.186], [6.468, 4.536, 9.871], [3.548, 4.322, 8.706], [1.245, 9.43, 11.042], [1.014, 5.761, 5.836], [2.434, 8.112, 9.462], [4.458, 5.724, 17.304], [2.032, 4.522, 6.135], [3.078, 6.875, 14.374], [7.07, 8.372, 9.845], [0.21, 8.219, 6.341], [9.742, 0.587, 11.308], [8.786, 9.761, 7.184], [3.98, 5.325, 9.96], [6.623, 9.384, 8.608], [3.448, 2.837, 9.353], [7.683, 5.137, 9.015], [3.478, 7.937, 13.259], [4.848, 4.446, 7.736], [6.923, 8.059, 6.258], [3.56, 4.6, 5.483], [9.734, 6.795, 9.62], [5.785, 5.492, 12.166], [0.083, 6.417, 8.247], [1.893, 9.639, 9.441], [8.781, 2.547, 8.208], [4.972, 8.189, 12.696], [1.121, 5.17, 13.379], [1.724, 7.727, 10.879], [2.727, 7.268, 11.959], [0.452, 0.403, 6.081], [10.214, 3.192, 11.796], [10.4, 6.648, 6.637], [6.131, 1.59, 6.761], [0.363, 6.939, 10.761], [7.085, 9.002, 13.858], [1.228, 3.154, 5.686], [0.732, 3.615, 13.056], [7.602, 1.926, 7.321], [0.953, 1.858, 6.647], [8.674, 8.033, 9.513], [5.069, 4.354, 6.13], [8.792, 5.596, 10.09], [5.679, 0.315, 12.571], [6.01, 7.144, 10.113], [2.431, 1.623, 7.256], [10.278, 2.245, 7.701], [9.085, 2.085, 11.338], [6.427, 1.661, 13.125], [3.51, 1.493, 8.449], [5.62, 2.829, 5.809], [5.017, 1.381, 7.915], [6.163, 9.291, 12.585], [5.499, 5.652, 10.583], [8.871, 6.285, 6.151], [1.632, 6.111, 14.66], [8.677, 2.239, 9.774], [7.275, 6.494, 6.492], [5.21, 2.732, 12.922], [0.092, 10.128, 12.248], [2.263, 4.556, 7.747], [8.531, 4.134, 8.076], [7.04, 9.16, 11.23], [10.399, 9.663, 7.013], [6.222, 5.468, 5.737], [3.064, 0.186, 9.258], [2.93, 9.409, 13.521], [7.186, 9.444, 7.073], [5.774, 10.442, 20.122], [3.748, 11.116, 25.241], [6.808, 1.107, 17.528], [9.034, 8.7, 21.089], [8.984, 3.469, 23.24], [7.244, 8.676, 25.196], [7.25, 11.118, 25.244], [5.496, 4.717, 24.824], [5.831, 3.882, 21.045], [7.247, 2.058, 23.718], [9.022, 10.573, 15.832], [7.21, 2.116, 21.592], [3.746, 3.423, 25.191], [2.229, 5.934, 18.018], [3.75, 7.303, 23.718], [8.997, 0.939, 23.43], [3.693, 10.121, 21.655], [3.745, 5.866, 25.249], [0.418, 9.823, 21.055], [1.99, 3.463, 23.238], [0.251, 5.862, 25.253], [8.992, 8.717, 23.238], [5.499, 0.94, 23.426], [1.98, 1.777, 19.845], [3.872, 4.319, 14.609], [5.826, 3.265, 16.454], [0.083, 0.946, 19.938], [5.223, 5.4, 19.935], [7.364, 4.877, 21.746], [5.5, 9.968, 24.816], [5.493, 3.466, 23.235], [4.08, 9.013, 17.77], [7.246, 5.867, 25.253], [8.816, 3.662, 21.109], [7.19, 6.432, 17.689], [0.241, 3.42, 25.194], [8.994, 4.717, 24.828], [7.276, 1.42, 19.639], [5.499, 6.187, 23.434], [3.799, 2.577, 21.5], [7.247, 7.306, 23.723], [5.216, 2.325, 19.337], [2.462, 4.645, 19.583], [2.001, 9.965, 24.816], [0.251, 7.3, 23.721], [9.162, 6.739, 17.441], [0.526, 7.333, 14.557], [2.006, 8.712, 23.231], [7.24, 3.424, 25.196], [3.754, 8.673, 25.189], [8.999, 6.19, 23.441], [2.141, 8.675, 21.093], [3.747, 2.054, 23.716], [1.933, 3.432, 21.011], [5.234, 7.911, 19.046], [7.184, 8.011, 21.509], [0.182, 2.328, 21.592], [0.256, 8.671, 25.188], [3.775, 7.506, 21.586], [1.999, 6.185, 23.431], [8.998, 9.969, 24.821], [2.202, 2.954, 12.717], [8.596, 10.325, 20.042], [0.249, 11.112, 25.247], [5.334, 8.751, 21.143], [3.827, 0.883, 20.106], [0.06, 4.789, 20.891], [1.995, 0.937, 23.427], [0.246, 2.052, 23.721], [1.997, 4.716, 24.824], [10.168, 8.415, 17.317], [5.5, 8.715, 23.231], [8.655, 2.829, 16.407], [5.71, 6.26, 18.555], [0.296, 11.096, 18.024], [8.439, 7.832, 15.54], [1.427, 9.996, 15.818], [0.909, 0.57, 13.234], [6.887, 1.359, 14.632], [8.438, 6.578, 12.959], [6.672, 8.02, 15.279], [7.703, 4.107, 13.976], [9.818, 8.893, 12.856], [4.127, 11.074, 17.75], [9.18, 7.231, 19.616], [3.327, 1.401, 14.677], [1.695, 7.19, 19.654], [2.983, 9.552, 19.41], [6.153, 6.418, 14.74], [0.187, 6.348, 20.094], [7.013, 5.615, 13.445], [7.827, 1.333, 16.114], [3.459, 3.109, 17.23], [9.163, 2.255, 19.557], [1.804, 5.383, 16.068], [2.77, 7.734, 17.29], [9.053, 3.949, 15.166], [7.279, 3.583, 19.64], [2.135, 10.66, 14.428], [0.225, 7.415, 21.625], [3.651, 2.838, 13.713], [5.555, 8.772, 16.296], [4.978, 2.098, 17.567], [-0.073, 10.024, 16.777], [4.369, 4.268, 16.294], [9.387, 5.491, 15.807], [9.396, 7.597, 14.029], [0.173, 5.692, 18.296]]}, "run_times": ["melt and quench of 2 cells with the learned potential PET-MAD, 64 runs (180 atoms): 3,212 to 9,440 s each on 4 vCPUs (AMD EPYC, Intel Xeon).", "r²SCAN relaxation, 128 runs (180 atoms): 86 to 940 s each on 16 vCPUs (AMD EPYC, Intel Xeon).", "HSE06 single point, 4 runs (180 atoms): 495 to 1,134 s each on 16 vCPUs (AMD EPYC)."]}